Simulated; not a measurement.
{"formula": "Cs2K2Au2O", "space_group": "C2/m", "property": "orbital make-up of the electronic states", "method": {"name": "r²SCAN, with Löwdin's projections of the states", "program": "our DFT code", "known_error": "In our tests on 61 crystals, our DFT code and VASP agreed within 0.05 eV on a centre and 1 point on a share nine times in ten, but another choice of orbitals often changes a share by 10 to 60% of itself, and typically moves a centre by 0.1 eV, or by 0.3 for an early metal's d and 0.7 for a metal's p."}, "notes": ["Our DFT code projects the states on free atoms' orbitals, made orthogonal by Löwdin's method, and our own script averages over energy, so counts and shares are approximate.", "A shell's centre is the mean energy of the middle 80% of its filled states, over all its element's atoms, and its marks are the means around their 10% and 90% points. Its count includes its share of the bonds, so a formally empty shell has one too.", "What a shell has below the lowest energy that is counted, as in the 2s bands of N, O and F, is left out, so its count can be short.", "Energies are from the valence-band top, and states are counted down to −12 eV, or −17 for Cs 5p and K 3p. A shell may have gaps between its marks, so its centre is a mean and needn't be a level. Weight in a distant band can pull a mark far out, and the centre too.", "The shares of the highest filled and the lowest empty state are means over any states that are degenerate with them. Those within 0.3 eV can differ, since a flatter band nearby can outweigh that state.", "The empty d shell of Cs isn't projected on, so the other atoms' shares take in part of that weight.", "These states are calculated without spin–orbit coupling, which would split Au 5d and Cs 5p.", "The remaining notes are on the crystal's structure and ground state.", "In an intermetallic compound, boride, carbide or silicide of a transition metal, the gap in r²SCAN can be too wide as well as too narrow."], "caution": "Some of these results are doubtful; see the notes after them.", "values": {"filled_shells": {"Cs 5p": {"electrons_per_atom": 5.9, "centre_eV": -8.67, "lower_mark_eV": -9.1, "upper_mark_eV": -8.1}, "K 3p": {"electrons_per_atom": 6.0, "centre_eV": -14.2, "lower_mark_eV": -14.3, "upper_mark_eV": -13.8}, "Au 5d": {"electrons_per_atom": 9.9, "centre_eV": -2.87, "lower_mark_eV": -3.0, "upper_mark_eV": -2.8}, "O 2p": {"electrons_per_atom": 5.4, "centre_eV": -0.3, "lower_mark_eV": -0.4, "upper_mark_eV": -0.1}}, "shares_within_0.3_eV_of_the_valence_band_top_percent": {"O 2p": 88, "the rest": 11}, "shares_within_0.3_eV_of_the_conduction_band_bottom_percent": {"O 2p": 2, "the rest": 98}, "shares_of_the_highest_filled_state_percent": {"O 2p": 92, "the rest": 8}, "shares_of_the_lowest_empty_state_percent": {"O 2p": 1, "the rest": 99}}, "structure": {"cell": {"a": 16.402, "b": 4.462, "c": 7.611, "beta": 117.46}, "sites": [["Cs", "4i", 0.496, 0, 0.7451], ["K", "4i", 0.1742, 0, 0.1622], ["Au", "4i", 0.1628, 0, 0.6684], ["O", "2a", 0, 0, 0]], "relaxed_in": "r²SCAN", "starting_structure": "a calculated one from the Alexandria database"}, "ground_state": {"method": "r²SCAN", "program": "our DFT code", "energy_above_hull_meV_per_atom": 65, "magnetic_order": "none"}, "notes_on_the_results": {"notes": ["The highest energy at which Cs 5p holds most of the states is −7.89 eV, and the next band begins 4.75 eV above that. The highest energy at which K 3p holds most of the states is −13.69 eV, and the next band begins 4.25 eV above that.", "The rest of the states lies in shells that aren't named, such as most elements' outer s, or in no orbital, as between the atoms. At the conduction-band bottom it is so large that the named shells are a poor description. Most metals' empty p shells aren't projected on, so their neighbours' counts and shares take in part of that weight."]}, "run_times": {"this_property": ["Our DFT code, r²SCAN single point with density of states (7 atoms, 144 k-points, 1,352-point k-mesh for the density of states): 16 s on 16 vCPUs (AMD EPYC)."]}}